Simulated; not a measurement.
{"formula": "Ca2MgO3", "space_group": "P-3m1", "property": "point defect", "of": {"defect": "La on Ca's site"}, "method": {"name": "DD-RSH-CAM supercell at one k-point, with the atoms held where r²SCAN left them after a search in PBEsol, and corrected for its size", "program": "VASP 6.6.1, with our DFT code for the band gap and the permittivities, and pydefect 0.10.1 for the correction", "known_error": "Seventeen donors' levels were 0.19 eV from measured ones on average, but the six deeper than 0.1 eV were 0.4 off and the worst 1.7."}, "notes": ["Charges from +1 to −3 were calculated, in a supercell of 54 atoms whose images lie 9.8 Å apart. There, at one mean-value k-point, away from Γ, VASP relaxed 18 defect structures with PBEsol, and then, with r²SCAN, the best at each charge that the defect held. A relaxation stops, often at its first step in the second functional, once it is predicted to gain under 4 meV more in the first or 8 meV in the second, and that gain is counted. One that runs out of steps may have up to 50 meV left. The size correction (after Kumagai and Oba) uses a static permittivity of 13.2 to 13.9 by axis.", "Where La has a partly filled d or f shell, its levels are less sure, since its structures and spins come from semilocal functionals, and a hybrid too can misplace such a shell.", "In our tests on nine oxides of Zn, Cd or main-group metals, DD-RSH-CAM's gap was always wider than the measured one, by 0.7 eV on average. So this gap may be too wide, and levels may lie nearer one edge or both than is given.", "The remaining notes are on the crystal's structure and ground state.", "The gap in r²SCAN is typically 20 to 30% too narrow, by our tests."], "caution": "Some of these results are doubtful; see the notes after them.", "values": {"host_band_gap_eV": 7.55, "stable_charges": null, "transition_levels": [{"charges": "+1/0", "above_valence_band_eV": null, "below_conduction_band_eV": null}, {"charges": "0/-1", "above_valence_band_eV": null, "below_conduction_band_eV": null}, {"charges": "-1/-2", "above_valence_band_eV": null, "below_conduction_band_eV": null}]}, "structure": {"cell": {"a": 3.257, "c": 7.999}, "sites": [["Ca", "2d", "1/3", "2/3", 0.323], ["Mg", "1a", 0, 0, 0], ["O", "1b", 0, 0, 0.5], ["O", "2d", "1/3", "2/3", 0.8536]], "relaxed_in": "r²SCAN", "starting_structure": "a calculated one from the Open Quantum Materials Database"}, "ground_state": {"method": "r²SCAN", "program": "our DFT code", "energy_above_hull_meV_per_atom": 80, "magnetic_order": "none"}, "notes_on_the_results": {"notes": ["VASP then ran DD-RSH-CAM on five of the defect's structures and on the perfect cell, with the atoms held. Those are the states that were stable in r²SCAN or might become so, with any other spin that lay lowest in PBEsol but that neither of the two could hold, and the hybrid hasn't tested any other charge. The valence-band top is the perfect cell's highest level, moved by r²SCAN's step from its k-point to the true top, and the gap of 7.5 eV is DD-RSH-CAM's by our DFT code. DD-RSH-CAM's share of exact exchange falls from 100% at short range to 29% at long range, which is the inverse of the crystal's electronic permittivity, and is half way between at 0.3 Å.", "The study in r²SCAN has these doubts. At a charge of 0 the electron settles on La, whose empty 4f levels r²SCAN puts too low, so that charge's energy and levels aren't settled. At a charge of −1 the electron settles on La, whose empty 4f levels r²SCAN puts too low, so that charge's energy and levels aren't settled. At a charge of −2 the electron settles on La, whose empty 4f levels r²SCAN puts too low, so that charge's energy and levels aren't settled. Whether a charge more negative than 0 is stable isn't known, since that turns on an energy that this method can't give. The hybrid ran only on its structures, so a level beside a charge of 0, −1 and −2 isn't settled here either.", "As the Fermi level rises through the gap, the defect's charge seems to go from +1 to 0, then −1, then −2. (+1/0) isn't settled, and came out 6.44 eV above the valence-band top and 1.11 eV below the conduction-band bottom. (0/−1) isn't settled, and came out 6.64 eV above the valence-band top and 0.90 eV below the conduction-band bottom. (−1/−2) isn't settled, and came out 6.93 eV above the valence-band top and 0.62 eV below the conduction-band bottom.", "Counting from the valence-band top, the study from r²SCAN's energies, in HSE06's gap of 5.7 eV, has (+1/0) at 4.88 eV; (0/−1) unsettled at 5.50 eV; (−1/−2) at 5.59 eV. That puts (+1/0) 0.85 eV and (−1/−2) 0.14 eV below HSE06's conduction-band bottom. That study's energy at a charge of 0 isn't plain r²SCAN's, whose self-interaction tends to spread a carrier. The trapped electron's energy is taken from its orbital, as calculated in the same structure without that carrier. Not all of that study's levels are settled.", "At a charge of +1, it has 6 O at 2.39 Å, where Ca had 6 O at 2.35 Å. At a charge of 0, with one unpaired electron and 53% of the atoms' spin on one La, it has 6 O at 2.39 to 2.47 Å, where Ca had 6 O at 2.35 Å. At a charge of −1, with two unpaired electrons and 51% of the atoms' spin on one La, it has 6 O at 2.46 to 2.50 Å, where Ca had 6 O at 2.35 Å. At a charge of −2, with three unpaired electrons and 50% of the atoms' spin on one La, it has 6 O at 2.50 to 2.54 Å, where Ca had 6 O at 2.35 Å.", "With self-interaction taken out, the study in r²SCAN traps an electron 0.85 eV from the conduction-band bottom, at a charge of 0. Methods can differ by half an eV or more on such a carrier, even on one structure.", "Each charge's spin was chosen at a k-point that splits degenerate levels, and in PBEsol unless another came close there, so a higher one may be the true one. This La has its usual valence at a charge of +1, so at −2 the last electrons may be trapped on the host's atoms beside it. Only the nearest neighbours are listed, so longer bonds may be left out."]}, "run_times": {"this_property": ["Our DFT code, r²SCAN DFPT permittivity and Born charges with their ground state (6 atoms, 144 k-points, further k-points of its own for the field's response): 7 s on 4 vCPUs (Intel Xeon 6975P-C).", "Our DFT code, RPA@r²SCAN dielectric matrix at one q-point with its ground state (6 atoms, 9 k-points, 660 empty bands, 150 eV screening cutoff): 5 s on 4 vCPUs (AMD EPYC).", "Our DFT code, DD-RSH-CAM single point (6 atoms, 72 k-points): 11 s on 16 vCPUs (AMD EPYC).", "Our DFT code, DD-RSH-CAM's screened stand-in single point with band energies (6 atoms, 72 k-points, bands at 1 k-point): 7 s on 16 vCPUs (Intel Xeon).", "Our DFT code, r²SCAN single point (6 atoms, 144 k-points): 2 s on 4 vCPUs (Intel Xeon 6975P-C).", "Our DFT code, HSE06 single point with band energies (6 atoms, 72 k-points, bands at 1 k-point): 7 s on 16 vCPUs (AMD EPYC).", "Our DFT code, r²SCAN single point with band energies (6 atoms, 243 k-points, bands at 4 k-points): 4 s on 4 vCPUs (Intel Xeon 6975P-C).", "Our DFT code, r²SCAN DFPT Γ-point phonons, permittivity and Born charges with their ground state (6 atoms, 144 k-points, further k-points of its own for the field's response): 19 s on 4 vCPUs (AMD EPYC).", "pydefect, finite-size charge corrections, 31 runs: 2 to 3 s each on 4 vCPUs, summing to 73 s.", "Its runs, timed or not, include those on the perfect crystal, and the semilocal search for the defect's structures."]}}